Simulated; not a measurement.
{"formula": "RhSbO4", "space_group": "I4_1md", "property": "Raman spectrum", "method": {"name": "harmonic modes at Γ, from force constants, Born charges and Raman tensors by perturbation theory in r²SCAN, with Placzek's formula for a powder's areas at 532 nm and 300 K, off resonance", "program": "The DFT code, with our own scripts for the modes, their symmetries and their areas", "known_error": "In our tests on 40 insulators, half of 110 measured Raman lines were met within 1.4%, and nine in ten within 7%; the line of largest area was the one that is measured strongest in 8 of 10 crystals (whose spectra we took from memory), and no efficiency was set against a measured one."}, "notes": ["Strongest means of largest area. Widths aren't calculated, and a narrow line may stand taller.", "Only a few kinds of bond are examined in naming a mode's motion, so it may also stretch others.", "Polar modes are given at their transverse frequencies, with only the Raman area that is scattered within about 15 cm⁻¹ of those. Their longitudinal and oblique waves scatter at other frequencies, and are left out of the lines, the total and the shares.", "Stability away from Γ wasn't calculated.", "The values leave out spin–orbit coupling."], "caution": "Some of these results are doubtful; see the notes after them.", "structure": {"cell": {"a": 6.553, "c": 6.245}, "sites": [["Rh", "4a", 0, 0, 0], ["Sb", "4a", 0, 0, 0.4926], ["O", "8b", 0, 0.192, 0.7406], ["O", "8b", 0, 0.1924, 0.2511]], "relaxed_in": "r²SCAN", "starting_structure": "a calculated one from the Materials Project"}, "values": {"lines_allowed_by_symmetry": 22, "strongest_line_cm-1": 771, "strongest_line_percent_of_area": 52, "strongest_line_efficiency_1e-9_per_cm_per_sr": 2400, "total_efficiency_1e-9_per_cm_per_sr": 4600, "lines": [{"frequency_cm-1": 46, "symmetry": "B2", "area_percent_of_strongest": null, "kinetic_energy_and_motion": "O 100%"}, {"frequency_cm-1": 142, "symmetry": "E", "area_percent_of_strongest": 3, "kinetic_energy_and_motion": "O 41%, Sb 36%, Rh 23%"}, {"frequency_cm-1": 195, "symmetry": "B1", "area_percent_of_strongest": "<1", "kinetic_energy_and_motion": "Sb 57%, Rh 35%"}, {"frequency_cm-1": 223, "symmetry": "E", "area_percent_of_strongest": "<1", "kinetic_energy_and_motion": "Sb 56%, Rh 37%"}, {"frequency_cm-1": 242, "symmetry": "B2", "area_percent_of_strongest": 6, "kinetic_energy_and_motion": "O 100%"}, {"frequency_cm-1": 260, "symmetry": "E", "area_percent_of_strongest": 9, "kinetic_energy_and_motion": "O 63%, Rh 31%"}, {"frequency_cm-1": 270, "symmetry": "E", "area_percent_of_strongest": "<1", "kinetic_energy_and_motion": "O 69%, Sb 21%"}, {"frequency_cm-1": 310, "symmetry": "E", "area_percent_of_strongest": "<1", "kinetic_energy_and_motion": "Rh 49%, Sb 30%, O 20%"}, {"frequency_cm-1": 338, "symmetry": "A1", "area_percent_of_strongest": "<1", "kinetic_energy_and_motion": "Sb 48%, Rh 46%"}, {"frequency_cm-1": 342, "symmetry": "B1", "area_percent_of_strongest": "<1", "kinetic_energy_and_motion": "Rh 58%, Sb 38%"}, {"frequency_cm-1": 524, "symmetry": "A1", "area_percent_of_strongest": 13, "kinetic_energy_and_motion": "O 87%; stretches Rh–O and Sb–O"}, {"frequency_cm-1": 541, "symmetry": "B1", "area_percent_of_strongest": "<1", "kinetic_energy_and_motion": "O 93%; stretches Rh–O"}, {"frequency_cm-1": 560, "symmetry": "E", "area_percent_of_strongest": 2, "kinetic_energy_and_motion": "O 97%; stretches Rh–O and Sb–O"}, {"frequency_cm-1": 582, "symmetry": "E", "area_percent_of_strongest": 2, "kinetic_energy_and_motion": "O 96%; stretches Sb–O and Rh–O"}, {"frequency_cm-1": 597, "symmetry": "E", "area_percent_of_strongest": 5, "kinetic_energy_and_motion": "O 95%; stretches Rh–O and Sb–O"}, {"frequency_cm-1": 607, "symmetry": "B1", "area_percent_of_strongest": "<1", "kinetic_energy_and_motion": "O 99%; stretches Rh–O"}, {"frequency_cm-1": 613, "symmetry": "A1", "area_percent_of_strongest": 22, "kinetic_energy_and_motion": "O 89%; stretches Rh–O"}, {"frequency_cm-1": 663, "symmetry": "E", "area_percent_of_strongest": "<1", "kinetic_energy_and_motion": "O 89%; stretches Sb–O and Rh–O"}, {"frequency_cm-1": 686, "symmetry": "A1", "area_percent_of_strongest": 12, "kinetic_energy_and_motion": "O 99%; stretches Sb–O"}, {"frequency_cm-1": 764, "symmetry": "B1", "area_percent_of_strongest": 11, "kinetic_energy_and_motion": "O 100%; stretches Sb–O"}, {"frequency_cm-1": 771, "symmetry": "A1", "area_percent_of_strongest": 100, "kinetic_energy_and_motion": "O 97%; stretches Rh–O and Sb–O"}, {"frequency_cm-1": 774, "symmetry": "B1", "area_percent_of_strongest": 3, "kinetic_energy_and_motion": "O 97%; stretches Sb–O and Rh–O"}], "optical_modes_by_where_symmetry_allows_them": {"Raman": "6B1 + 2B2", "Raman and infrared": "5A1 + 9E", "neither Raman nor infrared": "2A2"}, "mean_electronic_permittivity": 6.71}, "ground_state": {"method": "r²SCAN", "program": "dft", "energy_above_hull_meV_per_atom": 0, "magnetic_order": "none"}, "notes_on_the_results": {"notes": ["Its lines under 50 cm⁻¹ aren't counted among the strongest, in the shares or in the efficiencies. They lie close to the laser's own line, and their areas go nearly as the inverse square of an unsure frequency. As calculated, and in percent of the strongest line above 50 cm⁻¹, the area is 6 at 46 cm⁻¹.", "In the vibration at 771 cm⁻¹, with the largest move of an atom taken as 0.1 Å, the first-order changes of length include −0.02 to +0.09 Å for Sb–O (1.97 to 2.02 Å long, and changing most at 1.97) and −0.10 to +0.04 Å for Rh–O (2.01 to 2.05 Å long, and changing most at 2.02).", "For the three strongest lines above 50 cm⁻¹, the sites with at least 15% of the kinetic energy are: O2 (92%) in the A1 line at 771 cm⁻¹; O2 (77%) in the A1 line at 613 cm⁻¹; O1 (87%) in the A1 line at 524 cm⁻¹. An element's sites are numbered in the structure's order.", "With a least direct gap of only 0.88 eV in r²SCAN, the Raman strengths are rough, and in our test a gap of 1.2 eV gave ZnO the wrong strongest line. They grow fast as a gap narrows, so any error in the gap shows in them, and a laser of 2.33 eV that is near the real gap, or above it, gives other strengths, by resonance.", "The remaining notes are on the crystal's structure and ground state.", "An estimate puts this formula's other structure higher. It rests on a stored DFT result in the DFT code's r²SCAN+D4, shifted by a fit to the scale of the DFT code's r²SCAN. Only the shift depends on a structure that a learned potential relaxed.", "In our tests on compounds of Rh, Ir, Pd, Pt or Au with oxygen or a halogen, so narrow a gap in r²SCAN was typically 45 to 65% narrower than HSE06's, which may itself be too wide."]}, "run_times": {"this_property": ["r²SCAN DFPT Γ-point phonons, permittivity and Born charges with their ground state (12 atoms, 192 k-points, further k-points of its own for the field's response): 43 s on 16 vCPUs (AMD EPYC).", "r²SCAN DFPT Raman tensors and χ⁽²⁾ with their ground state (12 atoms, 4×4×4 k-mesh, 7×7×7 k-mesh for the density and further k-points of its own for the field's response): 67 s on 16 vCPUs (AMD EPYC).", "Together these used 29 vCPU-minutes."]}}